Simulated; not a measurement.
{"formula": "SrGeSe3", "space_group": "C2/m", "property": "large polarons", "method": {"name": "r²SCAN+rVV10, by Fröhlich's model and Feynman's solution of it, from the band masses, the Born charges and the vibrations at Γ, with the response to a field in r²SCAN", "program": "dft", "known_error": "In our tests on six simple semiconductors and halides, the electrons' coupling lay within 20% of the value that follows from measurements in five (listed by Devreese, arXiv:cond-mat/0004497) and was half of it in CuCl (whose measured phonon we took from memory), and holes, edges of d or f bands and compounds of Pb, Bi or Po weren't tested."}, "notes": ["Spin–orbit coupling is left out. Where an edge is made of the levels of Se, other than s levels, it can change that carrier's mass severalfold, and the other values change with the mass.", "Masses are in electron masses, at the polar phonons' energy from each band edge, and α is the Fröhlich coupling. The model leaves out short-range forces, which can trap a carrier whatever its α.", "Here k is in the reciprocal vectors of the cell that is given.", "The remaining notes are on the crystal's structure and ground state.", "The gap in r²SCAN+rVV10 is typically 20 to 30% too narrow, by our tests."], "caution": "Some of these results are doubtful; see the notes after them.", "values": {"electron_frohlich_coupling": 1.01, "electron_polaron_binding_meV": 21, "electron_polaron_mass_m_e": 0.3, "hole_frohlich_coupling": 1.74, "hole_polaron_binding_meV": 36, "hole_polaron_mass_m_e": 1.0, "mean_longitudinal_polar_phonon_meV": 20}, "structure": {"cell": {"a": 12.201, "b": 9.441, "c": 4.78, "beta": 92.18}, "sites": [["Sr", "4i", 0.2093, 0, 0.7664], ["Ge", "4g", 0, 0.3249, 0], ["Se", "4i", 0.3961, 0, 0.247], ["Se", "8j", 0.1356, 0.2067, 0.2558]], "relaxed_in": "r²SCAN+rVV10", "starting_structure": "a calculated one from the Alexandria database"}, "ground_state": {"method": "r²SCAN+rVV10", "program": "dft", "energy_above_hull_meV_per_atom": 63, "magnetic_order": "none"}, "notes_on_the_results": {"notes": ["ε∞ is 6.37 and ε₀ is 12.2, and 1/ε∞ − 1/ε₀, as a mean over directions, is 0.0744. The longitudinal polar modes that screen most lie between 13 and 40 meV. One mean stands for them only roughly.", "Electrons, at Γ: the conductivity mass is 0.25, and α uses ⟨√m⟩² = 0.26. Summed over the polar modes, α is 1.01, and with a mean phonon of 20 meV the length √(ħ/2mω) is 27.0 Å. The polaron is bound by 20.7 meV, and its mass is 0.30. Another valley at the zone-boundary point k = (0, 0, 0.5), 0.08 eV further from the gap, is left out.", "Holes, at the zone-boundary point k = (1, 0, 0): the conductivity mass is 0.74, and α uses ⟨√m⟩² = 0.76. Summed over the polar modes, α is 1.74, and with a mean phonon of 20 meV the length √(ħ/2mω) is 15.7 Å. The polaron is bound by 35.9 meV, and its mass is 1.0.", "With so narrow a calculated gap, ε∞ and a light band's mass can be far off, and the polarons' values with them."]}, "run_times": {"this_property": ["r²SCAN+rVV10 finite-difference Γ-point phonons with their ground state (10 atoms, 54 k-points): 1.8 min on 16 vCPUs (Intel Xeon).", "r²SCAN DFPT permittivity and Born charges with their ground state (10 atoms, 54 k-points, further k-points of its own for the field's response): 44 s on 16 vCPUs (Intel Xeon).", "r²SCAN+rVV10 single point with band energies, 2 runs (10 atoms, 32 k-points, bands at 105 k-points): 18 to 25 s each on 16 vCPUs (Intel Xeon).", "r²SCAN+rVV10 single point with band energies, 5 runs (10 atoms, 32 k-points): from 12 s (bands at 17 k-points) to 22 s (bands at 34 k-points) on 4 vCPUs (Intel Xeon), summing to 92 s.", "Together these used 57 vCPU-minutes."]}}